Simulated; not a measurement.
{"formula": "Ba2Cu2O5", "space_group": "Pna2_1", "property": "surface energy and band edges", "of": {"face": "(0 0 1)", "terminations": ["O, with Ba at 0.12 Å beneath it as cut", "BaO, with O at 1.23 Å beneath it as cut"]}, "method": {"name": "r²SCAN on a slab", "program": "dft"}, "notes": ["The cut breaks 9.2 Ba–O (2.57 to 2.61 Å) bonds per nm², for the two new faces together.", "The slab's two sides differ, so its energy and stress are their means, and any pair of numbers is in the order of the terminations.", "The slab is bare and stoichiometric. A learned potential (PET-OMat) chose its cut.", "The remaining notes are on the crystal's structure and ground state.", "In our tests on oxides and fluorides of Cu or Ag that is beyond divalent, the gap in r²SCAN was typically 45 to 65% narrower than HSE06's, which may itself be too wide."], "caution": "Some of these results are doubtful; see the notes after them.", "values": {"mean_surface_energy_J_per_m2": null, "ionisation_energy_eV": null, "electron_affinity_eV": null}, "structure": {"cell": {"a": 10.596, "b": 4.125, "c": 13.91}, "sites": [["Ba", "4a", 0.0434, 0.1818, 0], ["Ba", "4a", 0.2088, 0.171, 0.3227], ["Cu", "4a", 0.0126, 0.3406, 0.708], ["Cu", "4a", 0.2346, 0.1569, 0.6188], ["O", "4a", 0.044, 0.6642, 0.331], ["O", "4a", 0.0819, 0.3274, 0.5865], ["O", "4a", 0.1255, 0.4425, 0.1624], ["O", "4a", 0.164, 0.1617, 0.7405], ["O", "4a", 0.2085, 0.672, 0.9964]], "relaxed_in": "r²SCAN", "starting_structure": "a calculated one from the Materials Project", "slab": {"atoms": 72, "thickness_A": 27.8, "surface_cell": {"a": 4.12, "b": 10.6, "gamma": 90.0}}}, "ground_state": {"method": "r²SCAN", "program": "dft", "energy_above_hull_meV_per_atom": 28, "magnetic_order": "none"}, "notes_on_the_results": {"notes": ["As cut, the slab has an electric field inside, from a polar cut or from charge that passes between its sides, and it wasn't relaxed. Another termination of this face needn't have one. Such a field tilts a slab's levels, and makes its energy depend on its thickness. So its figures are unreliable, and none is given as a value.", "The remaining notes are on the crystal's structure and ground state.", "Learned potentials relaxed some other structures of this formula and put them higher, and DFT didn't calculate them, so one may still be lower."], "on_the_method": {"known_error": "None applies, since it gives no value."}}, "run_times": {"this_property": ["The learned potential PET-OMat, first guess at the structure, which DFT may not use (36 atoms): 13 s on 4 vCPUs (Intel Xeon).", "The learned potential PET-OMat, screening and relaxations of candidate slabs, 4 runs (at most 128 atoms): from 2.1 min (1 face) to 8.8 min (12 faces) on 16 vCPUs (AMD EPYC), summing to 18 min.", "r²SCAN single point, 16 runs: from 20 s (108 atoms, 2 k-points, cell with vacuum) to 9.2 min (180 atoms, 9 k-points, cell with vacuum) on 16 vCPUs, summing to 31 min.", "r²SCAN single point, 2 runs (36 atoms): 58 s (20 k-points) and 1.9 min (28 k-points) on 4 vCPUs (Intel Xeon).", "r²SCAN relaxation in a fixed cell, 8 runs (cell with vacuum): from 51 s (36 atoms, 8 k-points, 7 steps) to 4.3 min (180 atoms, 4 k-points, 5 steps) on 16 vCPUs (Intel Xeon), summing to 24 min.", "r²SCAN single point with band energies, 4 runs (cell with vacuum): from 4.0 min (72 atoms, 21 k-points, bands at 26 k-points) to 13 min (180 atoms, 9 k-points, bands at 12 k-points) on 16 vCPUs (Intel Xeon), summing to 31 min.", "r²SCAN single point with band energies, 2 runs (36 atoms, bands at 1 k-point): 38 s (12 k-points) and 68 s (32 k-points) on 4 vCPUs (Intel Xeon).", "HSE06 single point with band energies (36 atoms, 24 k-points, bands at 2 k-points): 84 s on 32 vCPUs (Intel Xeon).", "HSE06 single point, 4 runs (cell with vacuum): from 3.0 min (36 atoms, 8 k-points) to 21 min (108 atoms, 4 k-points) on 16 vCPUs (Intel Xeon), summing to 34 min.", "Together these used 38 vCPU-hours.", "These runs were for 5 cuts of its faces together."]}}